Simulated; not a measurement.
{"material": "amorphous SiO₂/largely crystalline HfO₂ with an oxide layer of 75% Eu and 25% U", "family": "dipole layers between amorphous silica and largely crystalline hafnia", "design": {"dopant": "Eu", "codopant": "U", "share": 25}, "added_cations_1e14_per_cm2": {"Eu": 5.44, "U": 1.81}, "method": "Learned potentials made this structure. NEP89 quenched the two films, and PET-MAD relaxed them, and then, with every mass set to 25 u, melted the middle of the stack at 5000 K, held it at 3200 K for 4.5 ps, cooled it to 1400 K in 9 ps and then to 100 K, and relaxed it. r²SCAN in VASP at 420 eV (PAW, Γ point, dipole correction) then relaxed it for up to 12 steps, towards 0.12 eV/Å. Atoms tagged 0 stayed where the potentials put them, and those tagged 2 moved as one body. A threshold shift is the vacuum step of a blank, which is the same stack with a layer of HfO₂, less this stack's. The learned potential is poor for open 4f shells, so it melted Y in place of Eu, and only the DFT relaxation tells the two apart. There Eu is trivalent, with its 4f electrons held in the core, so their levels are left out of the gap. Our DFT code has no PAW file of Eu, Gd or Yb with 4f in the core, so VASP calculated these cells. The undoped ones are our DFT code's.", "check_against_measurements": "This method missed its check: for six elements, differences between mean shifts were 0.32 V off, where 0.25 was allowed and predicting no change gives 0.44. That supports a large change's direction, and not its size. The other quantities are unchecked. No measured shift was compared for Eu. No measured shift was compared for U.", "limits": "There is no silicon channel, gate metal or fixed charge, and the layer was put at the interface by hand. The potentials have no explicit long-range electrostatics. PET-MAD's energies favour large dipoles more than r²SCAN's do, so it probably exaggerates differences between layers. The slab's free faces can set its gap. The melt's height is fixed by an assumed volume for each oxide, which the added thickness mostly repeats.", "note": "This is one small glass. Its step scatters from glass to glass by 0.6 to 1.2 V, depending on the layer, so only the mean of many is a prediction. A state's shares are of its weight inside VASP's PAW spheres, and another division would give other shares.", "zero_of_the_shifts": "The blank only adds HfO₂ to HfO₂, which should shift nothing, yet its vacuum step lies 0.26 ± 0.05 V from that of the stack with no layer, for an unknown cause. So the zero of these shifts is unsure by about that much, and those from the blank were mostly more negative than the measured ones.", "threshold_shift_of_all_cells_V": {"mean": -0.337, "standard_error": 0.071, "cells": 123, "mean_from_the_stack_with_no_layer": -0.099}, "left_out_of_the_mean_because": "the gap was under 0.2 eV", "r2SCAN": {"vacuum_step_hafnia_less_silica_eV": -2.531, "slab_gap_eV": 0.006, "highest_filled_state_shares": {"O": 0.99, "Si": 0.01, "Hf": 0.0, "U": 0.0, "Eu": 0.0}, "lowest_empty_state_shares": {"O": 0.03, "Si": 0.0, "Hf": 0.0, "U": 0.96, "Eu": 0.01}, "threshold_shift_V": 1.136, "largest_force_left_eV_per_angstrom": 0.615, "dopants": {"Eu": {"effective_coordination_number": 5.62, "oxygen_bond_angstrom": 2.298, "share_of_its_oxygens_on_Si": 0.38, "share_of_its_oxygens_on_Hf": 0.66}, "U": {"effective_coordination_number": 5.07, "oxygen_bond_angstrom": 2.077, "share_of_its_oxygens_on_Si": 0.45, "share_of_its_oxygens_on_Hf": 0.45}}, "Si_O_Si_bridges": 40, "oxygens_on_one_Si": 16, "O_O_bonds": 0}, "structure_from_the_learned_potentials": {"cell_angstrom": [10.5, 10.5, 30.0], "elements": "O O Si O Si O O O O O Si Si O O O O O O O Si O O Si O O O O O Si O O O O Si O Si O Si O O Si O O O Si O O O Si O Si Si Si Si Si O O O O O O O O O Si Si Si Si O Si O Si O O O Hf O O O O O O O Hf Hf O O O O O Hf Hf O O O O O O Hf Hf O O Hf O Hf O O Hf Hf O Hf Hf O O Hf O Hf O O Hf O O O O O O Hf O Hf O O Hf O O O Hf O Hf Hf O O Hf Hf O O O O U O O O O Eu O U O Eu Eu Eu O O O O O Eu Eu O", "tags": "11101100100001111100010011001010101110101001101101000000001100000111111121221212111222211121221111211111122112211222122221212222112211121122211211111111111111111111111", "positions_angstrom": [[8.013, 0.879, 12.414], [2.205, 4.953, 9.753], [2.348, 0.394, 9.676], [2.556, 7.418, 8.897], [8.963, 0.51, 11.11], [5.335, 9.254, 16.097], [2.048, 0.667, 8.07], [3.734, 3.728, 6.137], [1.26, 9.715, 9.872], [0.396, 8.59, 7.853], [4.088, 7.032, 8.547], [5.14, 9.681, 7.018], [4.251, 5.845, 7.459], [2.263, 1.765, 10.445], [3.764, 10.179, 13.237], [4.848, 2.208, 12.73], [0.332, 7.542, 10.413], [1.938, 8.702, 12.189], [7.866, 5.01, 7.748], [4.957, 4.532, 6.821], [5.914, 10.472, 8.219], [8.15, 10.443, 9.828], [1.022, 4.642, 8.71], [4.654, 8.32, 7.757], [8.686, 1.944, 15.015], [6.369, 8.751, 10.302], [7.579, 8.41, 8.048], [7.849, 2.363, 8.487], [6.895, 9.572, 15.796], [9.134, 9.117, 5.976], [9.957, 9.847, 11.683], [1.551, 3.405, 7.799], [6.979, 4.325, 10.145], [1.189, 8.236, 9.201], [7.578, 0.025, 16.919], [0.346, 8.476, 11.788], [3.972, 4.631, 12.884], [7.139, 3.821, 8.567], [2.647, 2.201, 14.39], [9.204, 5.132, 5.605], [8.212, 0.752, 13.994], [6.347, 9.361, 5.942], [3.873, 10.435, 6.345], [10.22, 7.521, 12.945], [3.446, 9.249, 11.903], [7.524, 7.031, 5.861], [4.562, 8.054, 11.992], [9.674, 1.966, 10.9], [2.306, 0.413, 6.487], [3.597, 10.061, 10.483], [7.704, 5.474, 6.199], [7.001, 9.549, 9.043], [0.225, 5.644, 5.992], [2.143, 3.384, 6.257], [7.676, 8.526, 6.423], [5.615, 3.677, 8.038], [6.231, 4.824, 5.793], [2.024, 1.841, 5.753], [4.915, 6.602, 9.858], [10.221, 4.174, 9.574], [0.423, 7.21, 5.536], [0.58, 5.734, 7.586], [1.295, 9.807, 5.821], [1.266, 4.502, 5.428], [0.193, 8.676, 6.261], [5.704, 7.465, 10.983], [7.354, 4.937, 11.568], [10.025, 3.541, 11.035], [7.767, 8.234, 15.603], [5.199, 3.73, 13.35], [0.831, 1.369, 16.796], [4.865, 8.654, 17.562], [9.114, 6.808, 22.738], [5.333, 3.237, 14.936], [7.364, 9.561, 24.511], [5.617, 8.272, 24.131], [3.904, 2.909, 20.338], [2.118, 4.288, 22.548], [0.269, 5.406, 20.905], [3.868, 1.878, 24.57], [3.554, 4.426, 16.631], [5.765, 5.088, 18.78], [7.14, 8.022, 20.628], [9.12, 3.03, 24.136], [0.366, 0.444, 23.037], [5.622, 4.28, 22.551], [0.37, 1.878, 24.565], [3.94, 0.181, 20.926], [0.551, 8.182, 20.291], [3.886, 5.308, 20.953], [9.115, 8.273, 24.13], [9.124, 9.312, 20.361], [3.861, 9.562, 24.506], [7.365, 7.121, 24.558], [3.804, 8.13, 20.41], [10.473, 9.178, 16.484], [0.052, 6.405, 17.161], [9.234, 2.392, 17.94], [7.366, 5.689, 23.031], [5.541, 4.054, 20.472], [7.37, 2.886, 20.374], [7.4, 0.061, 20.705], [5.465, 9.15, 20.523], [0.305, 2.923, 20.376], [0.104, 6.542, 19.202], [3.863, 7.123, 24.557], [3.866, 4.318, 24.503], [2.244, 4.208, 20.304], [0.504, 1.408, 19.045], [0.362, 9.564, 24.502], [3.864, 5.692, 23.031], [7.28, 6.588, 19.208], [7.347, 5.4, 20.924], [7.37, 1.876, 24.572], [3.866, 0.444, 23.043], [0.368, 4.319, 24.499], [5.553, 4.027, 16.978], [5.62, 9.531, 22.553], [2.117, 6.811, 22.733], [5.62, 3.027, 24.138], [2.119, 1.559, 22.749], [3.814, 1.366, 16.457], [5.616, 6.805, 22.741], [8.959, 4.582, 11.844], [2.113, 9.534, 22.548], [9.118, 4.284, 22.548], [2.119, 3.03, 24.134], [5.619, 1.555, 22.756], [2.223, 9.323, 20.502], [5.122, 9.961, 18.608], [9.117, 1.559, 22.752], [7.368, 0.442, 23.044], [2.08, 2.817, 18.494], [8.984, 5.158, 18.894], [9.452, 0.029, 18.736], [2.115, 8.275, 24.127], [1.915, 5.613, 18.887], [2.16, 2.851, 16.292], [0.365, 5.694, 23.026], [7.37, 4.317, 24.506], [9.11, 9.534, 22.551], [9.054, 3.95, 20.527], [9.565, 0.581, 16.409], [0.366, 7.123, 24.553], [9.251, 5.92, 14.839], [0.851, 4.171, 15.576], [3.439, 7.993, 17.387], [4.344, 1.174, 14.482], [2.046, 0.062, 18.95], [6.709, 0.131, 14.501], [6.009, 7.681, 18.146], [6.643, 4.203, 12.829], [9.295, 4.357, 16.671], [0.303, 0.2, 20.903], [9.857, 7.733, 15.369], [1.259, 6.971, 14.938], [3.846, 1.32, 18.849], [2.318, 6.262, 16.754], [2.901, 3.606, 11.206], [9.284, 10.142, 14.537], [5.715, 2.446, 18.156], [8.942, 7.774, 18.96], [0.82, 3.799, 12.022], [6.85, 6.498, 11.638], [0.402, 5.393, 13.499], [7.455, 1.274, 18.826], [7.248, 4.783, 16.527]]}, "structure_after_r2SCAN": {"cell_angstrom": [10.5, 10.5, 30.0], "elements": "O O Si O Si O O O O O Si Si O O O O O O O Si O O Si O O O O O Si O O O O Si O Si O Si O O Si O O O Si O O O Si O Si Si Si Si Si O O O O O O O O O Si Si Si Si O Si O Si O O O Hf O O O O O O O Hf Hf O O O O O Hf Hf O O O O O O Hf Hf O O Hf O Hf O O Hf Hf O Hf Hf O O Hf O Hf O O Hf O O O O O O Hf O Hf O O Hf O O O Hf O Hf Hf O O Hf Hf O O O O U O O O O Eu O U O Eu Eu Eu O O O O O Eu Eu O", "tags": "11101100100001111100010011001010101110101001101101000000001100000111111121221212111222211121221111211111122112211222122221212222112211121122211211111111111111111111111", "positions_angstrom": [[7.836, 1.022, 12.196], [2.177, 4.982, 9.766], [2.3, 0.403, 9.666], [2.556, 7.418, 8.897], [8.893, 0.621, 10.994], [4.997, 9.531, 15.778], [2.048, 0.667, 8.07], [3.734, 3.728, 6.137], [1.224, 9.712, 9.883], [0.396, 8.59, 7.853], [4.088, 7.032, 8.547], [5.14, 9.681, 7.018], [4.251, 5.845, 7.459], [2.15, 1.739, 10.475], [3.579, 10.256, 13.141], [4.721, 2.325, 12.628], [0.276, 7.581, 10.405], [1.85, 8.694, 12.165], [7.866, 5.01, 7.748], [4.957, 4.532, 6.821], [5.914, 10.472, 8.219], [8.17, 10.45, 9.734], [1.022, 4.642, 8.71], [4.654, 8.32, 7.757], [8.384, 2.145, 14.835], [6.37, 8.786, 10.331], [7.579, 8.41, 8.048], [7.849, 2.363, 8.487], [6.583, 9.733, 15.472], [9.134, 9.117, 5.976], [9.941, 10.046, 11.622], [1.551, 3.405, 7.799], [6.951, 4.354, 10.136], [1.189, 8.236, 9.201], [7.257, 0.153, 16.627], [0.256, 8.642, 11.69], [3.974, 4.798, 12.882], [7.139, 3.821, 8.567], [2.442, 2.347, 14.151], [9.204, 5.132, 5.605], [7.945, 0.97, 13.778], [6.347, 9.361, 5.942], [3.873, 10.435, 6.345], [9.962, 7.791, 12.848], [3.355, 9.251, 11.854], [7.524, 7.031, 5.861], [4.5, 8.1, 11.99], [9.598, 2.061, 10.813], [2.306, 0.413, 6.487], [3.553, 10.064, 10.446], [7.704, 5.474, 6.199], [7.001, 9.549, 9.043], [0.225, 5.644, 5.992], [2.143, 3.384, 6.257], [7.676, 8.526, 6.423], [5.615, 3.677, 8.038], [6.231, 4.824, 5.793], [2.024, 1.841, 5.753], [4.905, 6.637, 9.872], [10.178, 4.248, 9.536], [0.423, 7.21, 5.536], [0.58, 5.734, 7.586], [1.295, 9.807, 5.821], [1.266, 4.502, 5.428], [0.193, 8.676, 6.261], [5.67, 7.514, 11.0], [7.306, 4.985, 11.551], [9.975, 3.602, 10.98], [7.426, 8.391, 15.219], [5.144, 3.815, 13.302], [0.457, 1.605, 16.52], [4.586, 8.823, 17.228], [8.676, 6.906, 22.464], [5.198, 3.273, 14.871], [6.926, 9.658, 24.238], [5.178, 8.369, 23.858], [3.479, 3.061, 20.128], [1.68, 4.386, 22.274], [-0.184, 5.547, 20.652], [3.43, 1.976, 24.297], [3.223, 4.542, 16.379], [5.291, 5.291, 18.567], [6.485, 8.025, 20.268], [8.682, 3.127, 23.862], [-0.073, 0.542, 22.764], [5.184, 4.377, 22.278], [-0.068, 1.976, 24.291], [3.489, 0.29, 20.67], [0.151, 8.316, 20.012], [3.449, 5.442, 20.693], [8.676, 8.37, 23.856], [8.795, 9.482, 20.099], [3.423, 9.66, 24.232], [6.927, 7.218, 24.285], [3.337, 8.273, 20.077], [10.133, 9.345, 16.293], [-0.381, 6.598, 16.907], [8.856, 2.51, 17.751], [6.928, 5.787, 22.758], [5.122, 4.185, 20.219], [6.94, 3.01, 20.15], [7.008, 0.106, 20.47], [4.992, 9.261, 20.286], [-0.128, 3.071, 20.144], [-0.342, 6.675, 18.954], [3.425, 7.22, 24.284], [3.428, 4.415, 24.23], [1.82, 4.346, 20.057], [0.101, 1.606, 18.806], [-0.077, 9.661, 24.229], [3.426, 5.789, 22.758], [6.84, 6.699, 18.869], [6.941, 5.508, 20.648], [6.932, 1.974, 24.299], [3.428, 0.542, 22.77], [-0.071, 4.416, 24.226], [5.189, 4.231, 16.784], [5.182, 9.628, 22.28], [1.678, 6.908, 22.46], [5.182, 3.124, 23.865], [1.68, 1.656, 22.476], [3.431, 1.535, 16.277], [5.177, 6.902, 22.468], [8.92, 4.659, 11.8], [1.675, 9.632, 22.274], [8.68, 4.381, 22.275], [1.681, 3.128, 23.86], [5.181, 1.653, 22.483], [1.782, 9.466, 20.231], [4.848, 10.066, 18.354], [8.678, 1.656, 22.478], [6.929, 0.539, 22.771], [1.655, 2.987, 18.258], [8.58, 5.294, 18.628], [9.102, 0.157, 18.474], [1.677, 8.372, 23.854], [1.464, 5.749, 18.657], [1.839, 3.003, 16.004], [-0.073, 5.791, 22.752], [6.932, 4.414, 24.233], [8.672, 9.631, 22.278], [8.606, 4.095, 20.264], [9.242, 0.716, 16.218], [-0.072, 7.22, 24.28], [8.968, 6.095, 14.562], [0.62, 4.408, 15.312], [3.142, 8.204, 17.088], [4.127, 1.259, 14.351], [1.584, 0.21, 18.696], [6.441, 0.325, 14.212], [5.754, 7.774, 17.588], [6.624, 4.19, 12.802], [8.932, 4.466, 16.358], [-0.114, 0.331, 20.649], [9.541, 7.928, 15.087], [0.945, 7.256, 14.761], [3.432, 1.46, 18.609], [1.987, 6.43, 16.553], [2.857, 3.594, 11.245], [8.997, 10.344, 14.345], [5.313, 2.678, 17.964], [8.507, 7.919, 18.81], [0.748, 3.816, 11.983], [6.782, 6.53, 11.681], [0.227, 5.591, 13.249], [7.002, 1.362, 18.582], [6.873, 5.054, 16.372]]}, "run_times": ["melt and quench of 2 cells with the learned potential PET-MAD, 64 runs (167 atoms): 3,577 to 6,317 s each on 4 vCPUs (AMD EPYC, Intel Xeon).", "r²SCAN relaxation in VASP, 128 runs (167 atoms): 1,064 to 16,756 s each on 16 vCPUs (AMD EPYC, Intel Xeon).", "HSE06 single point in VASP, 4 runs (167 atoms): 1,799 to 2,546 s each on 16 vCPUs (AMD EPYC)."]}